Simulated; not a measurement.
{"formula": "Cs4AuF", "space_group": "Cmcm", "property": "magnetic ground state among collinear orders", "method": {"name": "r²SCAN", "program": "dft", "known_error": "On metals with no moment on V to Ni or in an f shell in our tests, it told rightly whether a magnet has a net moment or is an antiferromagnet in 4 of 7, gave moments to 7 of 18 that have no magnetic order, and made weak magnets' moments several times too large. Its competing phases and elements may have used any of our builds. Put on one zero, their energies agreed within 0.13 meV per atom in nine of ten, but about one magnetic run in fifty ended in another state."}, "notes": ["The values with spin–orbit coupling rest on a further run, with no atom moved and the spins started along c. All the others leave it out.", "The polarisation is averaged over about 0.1 eV.", "r²SCAN can give a metal moments that are too large, or that the real one lacks, and can choose the wrong order."], "caution": "Some of these results are doubtful; see the notes after them.", "values": {"magnetic_order": "ferromagnetic", "kind_of_order_is_decided_in_this_method": false, "net_moment_μB_per_formula_unit": 0.61, "magnetisation_T": 0.017, "spin_polarisation_at_fermi_level_percent": 38, "with_spin_orbit": {"net_spin_moment_μB_per_formula_unit": 0.53}, "without_it_on_the_same_k_points": {"net_spin_moment_μB_per_formula_unit": 0.54}, "list_of_orders": [{"order": "parallel spins", "energy_meV_per_magnetic_atom": 0}, {"order": "no moments", "energy_meV_per_magnetic_atom": 37}]}, "structure": {"cell": {"a": 12.02, "b": 12.818, "c": 10.67}, "sites": [["Cs", "8f", 0, 0.1913, 0.0362], ["Cs", "8g", 0.1929, 0.4459, 0.25], ["Au", "4c", 0, 0.9716, 0.25], ["F", "4c", 0, 0.3236, 0.25]], "relaxed_in": "r²SCAN", "starting_structure": "a calculated one from the Alexandria database"}, "ground_state": {"method": "r²SCAN", "program": "dft", "energy_above_hull_meV_per_atom": 56}, "notes_on_the_results": {"notes": ["A rougher run with slight opposed spins ended close enough in energy to parallel spins that those may not be the lowest, so the kind of order isn't decided.", "By their coarse meshes of k-points, the list's energies can be several meV off.", "The moment lies between the atoms.", "This is the lowest state found from six collinear starts. The list's distances and energies, per Au, are from rougher runs with fewer k-points, on the structure relaxed from parallel spins. With the two compared states relaxed and with the full k-points, the best other state lies 40 meV per Au higher. Most of the moment lies outside the spheres of the atoms that count as magnetic, so these energies aren't couplings between those atoms' spins. One rougher run, whose opposed spins are slight within the atomic spheres, ended 5.9 meV per Au above parallel spins, and isn't counted among the other states. So parallel spins may lead by less or not at all."]}}